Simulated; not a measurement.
{"formula": "SrCaNF", "space_group": "R3m", "property": "spin–orbit splittings at the band edges", "method": {"name": "r²SCAN with spin–orbit coupling", "program": "dft", "known_error": "In our tests on 11 semiconductors with no atom heavier than tellurium, r²SCAN's split-off energies were typically 5% under the measured ones (in Carrier and Wei, arXiv:cond-mat/0403409), while its gaps are usually too narrow, and its spin splittings have had only one test against measurement (Sakano et al., arXiv:1205.3005)."}, "notes": ["The bands, and so the gap, were made self-consistent with spin–orbit coupling, with no atom moved.", "Coordinates of k are in the reciprocal axes of the conventional cell.", "The remaining notes are on the crystal's structure and ground state.", "The gap in r²SCAN is typically 20 to 30% too narrow, by our tests."], "values": {"r²SCAN_gap_without_the_coupling_eV": 2.2, "r²SCAN_gap_with_the_coupling_eV": 2.2, "valence_top_at": "near k = (0.38, 0, 1.26)", "conduction_bottom_at": "Γ", "valence_spin_splitting_meV": 1, "conduction_spin_splitting_meV": 0, "conduction_spin_splitting_coefficient_α_eV_Å": "under 0.05"}, "structure": {"cell": {"a": 3.644, "c": 17.791}, "sites": [["Sr", "3a", 0, 0, 0], ["Ca", "3a", 0, 0, 0.4805], ["N", "3a", 0, 0, 0.7462], ["F", "3a", 0, 0, 0.2378]], "relaxed_in": "r²SCAN", "starting_structure": "a calculated one from the Open Quantum Materials Database"}, "ground_state": {"method": "r²SCAN", "program": "dft", "energy_above_hull_meV_per_atom": 21, "magnetic_order": "none"}, "notes_on_the_results": {"notes": ["Without the coupling, neither edge is a threefold level that lies clear of the other bands, so no split-off energy is given.", "Spins at the valence edge: the band's two branches lie within 1 meV of each other. The edge is a valley away from the k-points at which time reversal makes them meet, so it has no linear coefficient.", "Spins at the conduction edge: the band's two branches lie within 1 meV of each other. Near Γ they have no splitting that is linear in k, or one with a coefficient under 0.05 eV Å. The fit gives about 0.046, which is too small to be resolved here."]}, "run_times": {"this_property": ["r²SCAN+SOC single point with band energies (4 atoms, 196 k-points, with a search for the band edges over many further k-points): 16 s on 4 vCPUs (AMD EPYC)."]}}